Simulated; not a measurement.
{"formula": "AgCuGa2O4", "space_group": "P-6m2", "property": "infrared spectrum", "method": {"name": "r²SCAN, from the harmonic vibrations at Γ and the Born charges", "program": "dft", "known_error": "In our tests of r²SCAN on 200 measured infrared and Raman lines of 41 crystals, half of the frequencies were within 1.6% and nine in ten within 7%, soft ones worst, but no intensity was compared with a measurement."}, "notes": ["By symmetry, the optical modes are 3A1′ + 3E″, seen in Raman spectra alone; 4A2″, seen in infrared spectra alone; and 4E′, seen in both Raman and infrared spectra.", "The lines are at their harmonic, transverse frequencies. Stability away from Γ wasn't calculated. Only some are described one by one, mostly the strongest. Intensities are areas, averaged over directions and for a mole of the formula as it's written. A relative one has the largest as 100, and is null where symmetry forbids the line. Brackets give the direction of the field that is absorbed. Only the main shares of the kinetic energy are given. A line with no motion named may still stretch bonds.", "The remaining notes are on the crystal's structure and ground state.", "r²SCAN binds monovalent Cu in oxides too weakly against divalent Cu and the metal, by about 0.1 eV for each Cu atom in our test against measurement. So it makes Cu₂O unstable against CuO and Cu, though the real one is stable.", "r²SCAN puts Cu's and Ag's filled d levels too high, so such a compound's gap is typically 0.8 to 1.5 eV too narrow, and can close."], "structure": {"cell": {"a": 2.976, "c": 11.923}, "sites": [["Ag", "1a", 0, 0, 0], ["Cu", "1d", "1/3", "2/3", 0.5], ["Ga", "2i", "2/3", "1/3", 0.2605], ["O", "2g", 0, 0, 0.1763], ["O", "2h", "1/3", "2/3", 0.3449]], "relaxed_in": "r²SCAN", "starting_structure": "a calculated one from the Open Quantum Materials Database"}, "values": {"infrared_active_lines": 8, "strongest_line_cm-1": 372, "its_intensity_km_per_mol": 2002, "total_intensity_km_per_mol": 4382, "highest_polar_longitudinal_frequency_cm-1": 758, "lines": [{"frequency_cm-1": 44, "symmetry": "E″", "relative_intensity": null, "raman_active": true, "kinetic_energy": "Ga 71%, O 29%"}, {"frequency_cm-1": 372, "symmetry": "E′ (⊥ c)", "relative_intensity": 100, "raman_active": true, "kinetic_energy": "O 81%, Ga 19%"}, {"frequency_cm-1": 387, "symmetry": "E′ (⊥ c)", "relative_intensity": 40, "raman_active": true, "kinetic_energy": "O 93%"}, {"frequency_cm-1": 577, "symmetry": "A2″ (∥ c)", "relative_intensity": 74, "raman_active": false, "kinetic_energy": "O 83%"}, {"frequency_cm-1": 741, "symmetry": "A2″ (∥ c)", "relative_intensity": 4, "raman_active": false, "kinetic_energy": "O 90%", "motion": "stretches Cu–O"}], "all_absorbing_lines_cm-1": [66, 121, 214, 330, 372, 387, 577, 741], "their_relative_intensities": [0, 0, 0, 1, 100, 40, 74, 4]}, "ground_state": {"method": "r²SCAN", "program": "dft", "energy_above_hull_meV_per_atom": 31, "magnetic_order": "none"}, "notes_on_the_results": {"notes": ["The Born charges, as means over directions and each element's atoms, are 1.13 for Ag, 1.02 for Cu, 3.24 for Ga and −2.15 for O."]}, "run_times": {"this_property": ["r²SCAN DFPT Γ-point phonons, permittivity and Born charges with their ground state (8 atoms, 363 k-points, 576-point k-mesh for the field's response in a reduced basis): 3.3 min on 16 vCPUs (Intel Xeon)."]}}